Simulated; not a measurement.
{"formula": "Tl3ScF6", "space_group": "Fm-3m", "property": "surface energy and band edges", "of": {"face": "(1 1 0)", "termination": "2 F, with Tl3ScF2 at 1.42 Å beneath it as cut"}, "method": {"name": "r²SCAN on a slab", "program": "dft"}, "notes": ["The cut breaks 26.7 Tl–F (2.60 to 3.27 Å) bonds per nm², for the two new faces together.", "The slab is bare and stoichiometric. A learned potential (PET-OMat) chose its cut and starting positions, from which r²SCAN relaxed it, with its middle held.", "The values leave out spin–orbit coupling.", "The remaining notes are on the crystal's structure and ground state.", "The gap of a halide in r²SCAN is typically 25 to 35% too narrow, by our tests.", "With spin–orbit coupling a gap in r²SCAN is usually too narrow, so it needn't be nearer the real one than the gap without."], "caution": "Some of these results are doubtful; see the notes after them.", "structure": {"cell": {"a": 9.208}, "sites": [["Tl", "4a", 0, 0, 0], ["Tl", "8c", 0.25, 0.25, 0.25], ["Sc", "4b", 0.5, 0.5, 0.5], ["F", "24e", 0.282, 0, 0]], "relaxed_in": "r²SCAN", "starting_structure": "a calculated one from the Materials Cloud three-dimensional crystals database, as copied in the data set Massive Atomic Diversity", "slab": {"atoms": 60, "thickness_A": 19.5, "surface_cell": {"a": 6.51, "b": 9.21, "gamma": 90.0}}}, "values": {"surface_energy_J_per_m2": null, "ionisation_energy_eV": null, "electron_affinity_eV": null}, "ground_state": {"method": "r²SCAN", "program": "dft", "energy_above_hull_meV_per_atom": 51, "magnetic_order": "none"}, "notes_on_the_results": {"notes": ["More than 3.5 Å below the face, neighbouring atoms move 0.6 Å against each other as the slab relaxes, so it may no longer be a piece of this crystal. So its figures are unreliable, and none is given as a value.", "The remaining notes are on the crystal's structure and ground state.", "The crystal lies 51 meV per atom above another structure of this formula, one from our own calculations in space group C2/c."], "on_the_method": {"known_error": "None applies, since it gives no value."}}, "run_times": {"this_property": ["The learned potential PET-OMat, first guess at the structure, which DFT may not use (10 atoms): 9 s on 4 vCPUs (AMD EPYC).", "The learned potential PET-OMat, screening and relaxations of candidate slabs, 3 runs (at most 128 atoms): from 1.8 min (1 face) to 7.1 min (7 faces) on 16 vCPUs (AMD EPYC), summing to 13 min.", "r²SCAN relaxation in a fixed cell, 5 runs (cell with vacuum): from 18 s (60 atoms, 4 k-points, 5 steps) to 79 s (100 atoms, 4 k-points, 12 steps) on 16 vCPUs (AMD EPYC), summing to 3.3 min.", "r²SCAN single point, 5 runs (cell with vacuum): from 19 s (40 atoms, 12 k-points) to 44 s (100 atoms, 9 k-points) on 16 vCPUs (AMD EPYC), summing to 2.3 min.", "r²SCAN single point, 3 runs: from 8 s (10 atoms, 96 k-points) to 13 s (20 atoms, 40 k-points) on 4 vCPUs (AMD EPYC), summing to 31 s.", "r²SCAN single point with band energies, 2 runs (cell with vacuum): 51 s (60 atoms, 12 k-points, bands at 14 k-points) and 79 s (100 atoms, 9 k-points, bands at 12 k-points) on 16 vCPUs (AMD EPYC).", "r²SCAN single point with band energies, 2 runs (10 atoms, bands at 1 k-point): 5 s (3×3×3 k-mesh) and 6 s (4×4×4 k-mesh) on 4 vCPUs (AMD EPYC).", "HSE06 single point with band energies (10 atoms, 3×3×3 k-mesh, bands at 2 k-points): 9 s on 16 vCPUs (AMD EPYC).", "Together these used 5.6 vCPU-hours.", "These runs were for 3 cuts of its faces together."]}}